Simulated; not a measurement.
{"formula": "Ho2SiO4Se", "space_group": "Pbcm", "property": "relaxed structure and formation energy", "method": {"name": "r²SCAN", "program": "our DFT code", "known_error": "On compounds of trivalent lanthanides with 4f in the core in our tests, it missed measured volumes by 1.5% and five formation enthalpies by 0.1 eV per atom on average. Its competing phases and elements may have used one too. Put on one zero, their energies agreed within 0.13 meV per atom in nine of ten, but about one magnetic run in fifty ended in another state."}, "notes": ["A learned potential took the relaxation's first steps, and DFT finished it. No distortion of lower symmetry was looked for, except any that an order of spins or orbitals brings, so the crystal may be unstable against one.", "The hull is built from a list of measured and predicted phases of these elements, in the same method. Most of those were relaxed by a learned potential and then loosely by DFT, which in a few left the potential's cell as it was.", "A label such as Ho1 counts that element's sites, in the structure's order.", "Our list of phases has no other structure of this formula, so none was compared.", "Ho is calculated as trivalent, with its 4f electrons held in the core, so their moment and levels are left out. Its PAW file is pslibrary's, regenerated with an added f projector that was set by agreement with VASP.", "Holding 4f in the core leaves false steps in formation energy from one lanthanide to the next. In our tests against measurement, and relative to La₂O₃, the sesquioxides in plain r²SCAN are bound too weakly by 0.4 eV for each Pr, 0.25 for Nd and 0.1 for Sm, and too strongly by up to 0.1 for Tb to Er and 0.2 for Tm. Gd's and Lu's, with 4f in the valence, are 0.15 and 0.2 too weak on that scale. The steps are smaller in alloys. The energy above the hull mostly cancels these steps. A frozen 4f shell overstates the lanthanides' contraction. In our r²SCAN tests against measured cells, insulators' volumes were typically 2% too large with Pr or Nd and 1 to 2% too small with Dy to Tm, against 0.5% too large with Y, La or Lu.", "The gap in r²SCAN is usually too narrow, but the 4f levels that are left out, above all Pr's and Tb's, can really lie inside a wide gap, and make the real one narrower still."], "structure": {"cell": {"a": 5.971, "b": 6.891, "c": 10.724}, "sites": [["Ho", "4c", 0.1079, 0.25, 0], ["Ho", "4d", 0.3684, 0.5283, 0.25], ["Si", "4c", 0.6125, 0.25, 0], ["O", "8e", 0.2236, 0.5682, 0.0319], ["O", "8e", 0.4451, 0.2407, 0.6208], ["Se", "4d", 0.0756, 0.8731, 0.25]], "relaxed_in": "r²SCAN", "before_relaxation": {"source": "a calculated one from the Materials Project", "space_group": "Pbcm", "cell": {"a": 6.042, "b": 6.951, "c": 10.821}, "sites": [["Ho", "4c", 0.1094, 0.25, 0], ["Ho", "4d", 0.3659, 0.5277, 0.25], ["Si", "4c", 0.6147, 0.25, 0], ["O", "8e", 0.2216, 0.5678, 0.0314], ["O", "8e", 0.4475, 0.2406, 0.621], ["Se", "4d", 0.071, 0.8681, 0.25]]}}, "values": {"formation_energy_eV_per_atom": -3.326, "energy_above_hull_meV_per_atom": 0, "band_gap_eV": 3.2, "gap_is_direct": true, "least_direct_gap_eV": 3.2, "density_g_per_cm3": 7.54, "volume_Å3_per_atom": 13.79, "magnetic_order_without_4f_moments": "none", "dimensions_of_bonding": 3, "is_polar": false, "nearest_neighbours_Å": {"Si–O": 1.63, "Ho–O": 2.32, "Ho–Se": 2.86}, "neighbours": {"Ho1": "6 O (2 at 2.32, 2 at 2.37 and 2 at 2.40 Å), 2 Si at 2.96 and 3.01 Å and 2 Se at 3.02 Å [2 more Se at 3.74 Å]", "Ho2": "6 O (2 at 2.36, 2 at 2.39 and 2 at 2.51 Å), 3 Se (1 at 2.86, 1 at 2.95 and 1 at 3.49 Å) and 2 Si at 3.09 Å", "Si": "4 O (2 at 1.63 and 2 at 1.64 Å) [SiO₄ tetrahedron, angles 103 to 120°]", "O1": "1 Si at 1.63 Å and 3 Ho (1 at 2.32, 1 at 2.37 and 1 at 2.51 Å)", "O2": "1 Si at 1.64 Å and 3 Ho (1 at 2.36, 1 at 2.39 and 1 at 2.40 Å)", "Se": "5 Ho (4 at 2.86 to 3.02 and 1 at 3.49 Å)"}, "shortest_distances_of_other_pairs_Å": {"Ho–Ho": 3.64, "Si–Si": 3.7}, "lowest_mixture_of_other_formulas": [{"formula": "Ho2Si2O7", "space_group": "C2/m", "share_of_atoms": 0.688, "formation_energy_eV_per_atom": -3.536, "structure_is_by_analogy": true}, {"formula": "Ho2Se3", "space_group": "Fddd", "share_of_atoms": 0.156, "formation_energy_eV_per_atom": -2.196, "structure_is_from": "the Materials Project"}, {"formula": "Ho2O2Se", "space_group": "P-3m1", "share_of_atoms": 0.156, "formation_energy_eV_per_atom": -3.475, "structure_is_from": "the Materials Project"}], "energy_above_that_mixture_meV_per_atom": -9}, "measured": ["Measured on Ho2SiO4Se (phase not stated): density 7.399 g/cm³ (X-ray density)."], "notes_on_the_results": {"notes": ["Through its 6 O and 2 Se, Ho1 shares faces with 2 Ho, edges with 4 Ho and 2 Si, and corners with 6 Ho and 2 Si. Through its 6 O and 3 Se, Ho2 shares faces with 4 Ho, edges with 2 Ho and 2 Si, and corners with 8 Ho and 2 Si. Through its 4 O, Si shares edges with 4 Ho, and corners with 4 Ho.", "The formation energy is relative to hcp Ho (taken without spin, though weak 5d moments would lower that metal by about 20 meV per atom in r²SCAN with 4f frozen), diamond Si, O₂ molecules and trigonal Se.", "The relaxed crystal is itself among the listed phases, one from the Materials Project, and the Materials Project or the COD lists a sample in its space group.", "No moments survive from a start with parallel spins.", "The band gap is direct, at Γ."]}, "run_times": {"relaxation_and_ground_state": ["The learned potential PET-OMat, first guess at the structure, which DFT may not use (32 atoms): 13 s on 4 vCPUs (Intel Xeon).", "Our DFT code, r²SCAN single point (32 atoms, 24 k-points, spin-polarised): 45 s on 4 vCPUs (AMD EPYC).", "Our DFT code, r²SCAN single point (32 atoms, 90 k-points): 11 s on 16 vCPUs (AMD EPYC).", "Our DFT code, r²SCAN relaxation (32 atoms, 24 k-points, 6 steps): 18 s on 16 vCPUs (AMD EPYC).", "Our DFT code, r²SCAN single point with band energies, 2 runs (32 atoms, 24 k-points): 12 s (bands at 18 k-points) and 22 s (bands at 57 k-points) on 16 vCPUs (AMD EPYC).", "Together these used 21 vCPU-minutes."]}}